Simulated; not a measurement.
{"formula": "BeTe", "space_group": "F-43m", "property": "relaxed structure and ground state", "method": {"name": "HSEsol", "program": "dft", "in_general": "The crystal is relaxed with density functional theory in a plane-wave PAW code, using HSEsol, a hybrid of PBEsol with a quarter of exact exchange at short range, with spin. DFT starts from a learned potential's guess (PET-MAD or PET-OMat) where that lies near the starting structure, and from the starting structure too where the guess goes far. A few collinear magnetic orders are tried wherever a moment survives, and the relaxation keeps the starting symmetry unless such an order lowers it. All this is at 0 K, for perfectly ordered crystals, without zero-point energy, spin–orbit coupling, a Hubbard U or long-range dispersion forces. Here r²SCAN relaxes each crystal first and searches its magnetic orders. HSEsol then relaxes it again on a coarser k-mesh, and its energy is corrected to the usual mesh by the change that r²SCAN shows between the two. In HSE06, where we tested it, that leaves an error of about 2 meV per atom in an insulator, and up to 20 in a metal. Where both functionals give a crystal no moments and a gap of over 0.15 eV, and r²SCAN shows that the coarser mesh displaces its structure, that is corrected in the same way.", "caveats": ["Spin–orbit coupling, which is left out, may narrow this gap. In our tests on 257 tellurides, pooled over methods from PBE and r²SCAN to hybrids and G₀W₀, it took 0.2 eV off the gap in the median, and up to 0.6.", "HSEsol keeps HSE06's screening length, which HSE06's authors chose partly by its agreement with 13 solids' measured band gaps, and this crystal may have been among them."]}, "values": {"volume_Å3_per_atom": 21.95, "density_g_per_cm3": 5.17, "formation_energy_eV_per_atom": -0.501, "band_gap_eV": 2.53, "least_direct_gap_eV": 4.45, "magnetic_order": "none"}, "structure": {"cell": {"a": 5.6}, "sites": [["Be", "4a", 0, 0, 0], ["Te", "4c", 0.25, 0.25, 0.25]], "relaxed_in": "HSEsol", "starting_structure": "a calculated one from the Materials Project", "before_relaxation": {"space_group": "F-43m", "cell": {"a": 5.663}, "sites": [["Be", "4a", 0, 0, 0], ["Te", "4c", 0.25, 0.25, 0.25]]}}, "notes_on_the_results": {"notes": ["Relaxed BeTe: space group F-43m, 2 atoms in the primitive cell, 21.95 Å³ per atom, 5.17 g/cm³", "Neighbours: Be has 4 Te at 2.42 Å [BeTe₄ tetrahedron]. Te has 4 Be at 2.42 Å. The shortest Be–Be distance is 3.96 Å.", "Formation energy: −0.501 eV per atom, from hcp Be (space group P6_3/mmc) and trigonal Te (space group P3_121).", "Magnetism: no moments.", "r²SCAN had relaxed the crystal to 22.64 Å³ per atom.", "Band gap (HSEsol): 2.53 eV, indirect, from Γ to X. The least direct gap is 4.45 eV, at Γ. Spin–orbit coupling, which is left out, may narrow this gap. In our tests on 257 tellurides, pooled over methods from PBE and r²SCAN to hybrids and G₀W₀, it took 0.2 eV off the gap in the median, and up to 0.6. On this structure r²SCAN's gap is 2.30 eV, and its least direct gap is 4.01 eV."]}, "run_times": {"this_calculation": ["r²SCAN single point, 4 runs (2 atoms): from 1 s (9×9×9 k-mesh) to 4 s (1,024 k-points) on 4 vCPUs, summing to 12 s.", "r²SCAN relaxation (2 atoms, 6×6×6 k-mesh, 3 steps): 2 s on 4 vCPUs (Intel Xeon 6975P-C).", "HSEsol relaxation (2 atoms, 5×5×5 k-mesh, 4 steps): 10 s on 16 vCPUs (Intel Xeon).", "r²SCAN single point with band energies, 2 runs (2 atoms, 6×6×6 k-mesh): 2 s (bands at 11 k-points) and 4 s (bands at 68 k-points) on 4 vCPUs (Intel Xeon).", "HSEsol single point (2 atoms, 6×6×6 k-mesh): 3 s on 16 vCPUs (Intel Xeon).", "Together these used 4.8 vCPU-minutes."]}}